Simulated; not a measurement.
{"formula": "La2MoN3", "space_group": "Immm", "property": "electric field gradients and quadrupole couplings", "method": {"name": "r²SCAN", "program": "dft", "known_error": "In our tests on 74 crystals, 83 quadrupole couplings of various elements lay typically 10% from the measured ones, and within 25% four times in five, though small ones can be far off."}, "notes": ["The gradients are for atoms at rest. Vzz is the tensor's principal value of largest size. A coupling is the size of eQVzz/h, for the isotope's tabulated quadrupole moment Q (Stone, IAEA, INDC(NDS)-0833, 2021). A site's number counts its element's sites in the structure's order."], "caution": "Some of these results are doubtful; see the notes after them.", "structure": {"cell": {"a": 3.629, "b": 4.018, "c": 13.043}, "sites": [["La", "4i", 0, 0, 0.3538], ["Mo", "2a", 0, 0, 0], ["N", "2d", 0.5, 0, 0.5], ["N", "4i", 0, 0, 0.1552]], "relaxed_in": "r²SCAN", "starting_structure": "a calculated one from the Alexandria database"}, "values": {"sites": {"La": {"Vzz_1e21_V_per_m2": 5.9, "asymmetry": 0.53, "isotope": "139La", "quadrupole_coupling_size_MHz": 29.4, "highest_NQR_line_MHz": 6.11}, "Mo": {"Vzz_1e21_V_per_m2": 22.7, "asymmetry": 0.23, "isotope": "95Mo", "quadrupole_coupling_size_MHz": 12.1, "highest_NQR_line_MHz": 3.58}, "N1": {"Vzz_1e21_V_per_m2": 3.44, "asymmetry": 0.8, "Vzz_axis": "along a", "isotope": "14N", "quadrupole_coupling_size_MHz": 1.7, "highest_NQR_line_MHz": 1.61}, "N2": {"Vzz_1e21_V_per_m2": 2.71, "asymmetry": 0.95, "Vzz_axis": "along a", "isotope": "14N", "quadrupole_coupling_size_MHz": 1.34, "highest_NQR_line_MHz": 1.32}}}, "ground_state": {"method": "r²SCAN", "program": "dft", "energy_above_hull_meV_per_atom": 39, "magnetic_order": "none"}, "notes_on_the_results": {"notes": ["By Löwdin's projections, N1's p orbital along the axis of Vzz holds 1.29 electrons, and the two across it 1.40 each on average; N2's p orbital along the axis of Vzz holds 1.32 electrons, and the two across it 1.41 each on average. These counts move charge from anions to cations, so they compare only between sites with like neighbours, and to about 0.03 electron. In our tests an imbalance of under 0.2 electron followed the gradient poorly.", "At La and Mo, a coarser mesh of k-points may change the gradient by up to a quarter, or by 0.04 × 10²¹ V/m² where it is small.", "Where the asymmetry is near 1, Vzz's sign and axis say little."]}, "run_times": {"this_property": ["r²SCAN single point with electric field gradients (6 atoms, 4,500 k-points): 15 s on 16 vCPUs (AMD EPYC).", "r²SCAN single point with electric field gradients (6 atoms, 1,944 k-points): 19 s on 4 vCPUs (AMD EPYC).", "r²SCAN single point (6 atoms, 972 k-points): 16 s on 4 vCPUs (AMD EPYC).", "Together these used 6.3 vCPU-minutes."]}}